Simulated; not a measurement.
{"formula": "MgCoRuO6", "space_group": "P-31c", "property": "plasma frequency and Fermi velocity", "method": {"name": "r²SCAN+U (U = 2.3 eV on Co)", "program": "The DFT code and BoltzTraP2 26.3.1", "known_error": "In our tests on 28 metals, its plasma frequencies missed the measured ones by 13% in the median and were mostly too high, most of all in the magnets Fe and FeSn, at 1.7 and 2.6 times the measured."}, "notes": ["BoltzTraP2 interpolated the bands from 390 irreducible k-points. The sums over the Fermi surface are at 300 K, without spin–orbit coupling. The plasma frequency is Drude's, unscreened. All electrons are taken to have one mean free path λ, which isn't calculated. Correlations that make electrons heavier are left out.", "These figures depend on the U, and this method can leave a real Mott insulator metallic.", "These are the figures of the magnetic order that is given, and can change much with that order.", "The remaining notes are on the crystal's structure and ground state.", "r²SCAN+U can choose the wrong magnetic order, or give one to a crystal that really has none."], "caution": "Some of these results are doubtful; see the notes after them.", "structure": {"cell": {"a": 4.884, "c": 8.828}, "sites": [["Mg", "2b", 0, 0, 0], ["Co", "2c", "1/3", "2/3", 0.25], ["Ru", "2d", "2/3", "1/3", 0.25], ["O", "12i", 0.0017, 0.3569, 0.1339]], "relaxed_in": "r²SCAN+U (U = 2.3 eV on Co)", "starting_structure": "a calculated one from the Alexandria database"}, "values": {"plasma_frequency_eV": 0.79, "rms_fermi_velocity_1e5_m_per_s": 1.07, "resistivity_times_mean_free_path_1e-16_ohm_m2": 90.7, "lowest_plasma_frequency_eV": 0.61, "highest_plasma_frequency_eV": 1.06, "resistivity_times_mean_free_path_along_best_axis_1e-16_ohm_m2": 53.7, "resistivity_times_mean_free_path_along_worst_axis_1e-16_ohm_m2": 138, "spin_polarisation_of_current_percent": 100}, "ground_state": {"method": "r²SCAN+U", "program": "dft", "energy_above_hull_meV_per_atom": 122, "magnetic_order": "ferromagnetic"}, "notes_on_the_results": {"notes": ["The plasma frequency is 0.61 eV in the ab plane and 1.06 along c, with a root mean square of 0.79.", "The resistivity times λ is 138 × 10⁻¹⁶ Ω m² in the ab plane and 53.7 along c, with a harmonic mean of 90.7.", "The mean plasma frequency is 0.79 eV for the majority spin and 0.00 eV for the minority spin, which add in squares. In these sums the two spins have 0.21 and 0.00 states per eV and atom. With one relaxation time, the current's spin polarisation is 100%, in favour of the majority spin.", "In this method it has few carriers, whose number rests on a slight overlap of the bands, so these figures are only rough.", "The remaining notes are on the crystal's structure and ground state.", "The Ru ions lie on a symmetry axis and, by a rough count from the net moment, may have their d level partly filled. Uniform strains that split it led to no clearly lower state, but no run started from a Jahn–Teller distortion that alternates from ion to ion. So r²SCAN+U could have missed a gap that needs such a distortion, or an order of the orbitals or charges.", "The crystal comes out as a metal with its U, which suits insulators: a U favours moments, and an order of charges or orbitals that would open a gap can be missed.", "The ground state leaves out spin–orbit coupling, which is strong on Ru, and can change or remove the moments, and with them the order and any gap."]}, "run_times": {"this_property": ["r²SCAN+U single point with band energies, 5 runs (18 atoms, 600 k-points, spin-polarised): from 23 s (bands at 72 k-points) to 52 s (bands at 320 k-points) on 16 vCPUs (AMD EPYC), summing to 3.1 min.", "BoltzTraP2, band interpolation and Boltzmann transport, 3 runs (18 atoms, 11 bands): from 4 s (140 irreducible k-points) to 5 s (390 irreducible k-points) on 4 vCPUs (Intel Xeon), summing to 14 s.", "Together these used 50 vCPU-minutes."]}}